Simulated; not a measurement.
{"material": "amorphous Ga₀.₆Ba₀.₄O₁.₃ on GaN", "family": "amorphous insulators on GaN and silicon carbide", "design": {"channel": "GaN", "host": "Ga", "guest": "Ba", "share": 0.4, "nitrogen": 0}, "what": "one periodic stack of amorphous Ga₀.₆Ba₀.₄O₁.₃ and GaN(0001), with two interfaces", "formula": "Ba20Ga150H18N120O74", "method": "Quenched from the melt with the learned potential PET-MAD, and partly relaxed in r²SCAN with the channel's inner planes held. The barriers use this stack's line-up, HSE06 edges for the channel, and dielectric-dependent PBE0 edges for the vibrating glass. The channel is two mirrored halves, whose backs are capped with hydrogen and face each other across a gap.", "check_against_measurements": {"summary": "Barriers for holes were compared with 18 photoemission values from three groups, mostly of simple oxides on GaN. A change of insulator within one group's values was 0.63 eV off, against 1.03 eV for predicting no change, but among the metal oxides alone it was hardly better than predicting no change. Barriers for electrons failed the same check (1.6 eV off, no better than no change), and oxynitrides, the interface's own dipole and the other properties are unchecked.", "properties": {"barrier for holes": {"bar": "missed, with an error in a change of 0.63 eV, where 0.5 was allowed and predicting no change gives 1.03", "least_change_taken_as_resolved": "0.65 eV"}}, "failed": {"barrier for electrons": "an error in a change of 1.63 eV, against a bar of 0.50 and 1.60 for predicting no change"}}, "known_limit": "Against 12 measured cases on GaN and SiC, ten of this method's conduction edges were within about 0.8 eV, as often high as low. MgO's was about 3 eV too low, and that of an oxide of Al and Ti 1.5 eV too high. So a change in the barrier for electrons between insulators was no better than predicting none.", "caveats": ["By our own rule, a cell is partly crystallised if its cations' strongest Bragg peak is over half a perfect crystal's. Glassy ones have 0.15 to 0.4 of it, and some lie between.", "The hybrid's gaps of these glasses can miss those of real films by about 2 eV either way. Silica's is 9.9 eV against a measured 8.9 (Afanas'ev and Stesmans, 2000), and MgO's barriers on GaN are 2.3 eV for holes and 0.1 for electrons, against a measured 1.2 and 2.8 (Supardan and colleagues, 2019)."], "against_photoemission": "This very pair wasn't compared. In the check's Ga₂O₃ on GaN, the insulator's conduction edge over the channel's valence edge is 0.38 eV below one group's measured value, and the barrier for holes is within 0.1 eV of one group's measured value. This design may miss by another amount.", "quench_ps": 13.8, "partly_crystallised": false, "strongest_bragg_peak_of_the_cations": 0.187, "barriers_ev": {"electrons": 1.654, "holes": 0.372}, "r2scan_gap_at_one_k_point_ev": 1.442, "largest_force_left_ev_angstrom": 0.204, "structure_from_learned_potential": {"lattice_angstrom": [[9.567, 5.524, 0.0], [-9.567, 5.524, 0.0], [0.0, 0.0, 50.203]], "sites_fractional": [["Ga", 0.0007, 0.4997, 0.5597], ["Ga", 0.1684, 0.8344, 0.5569], ["Ga", 0.0019, 0.0032, 0.5575], ["Ga", 0.1691, 0.3342, 0.5597], ["Ga", 0.3342, 0.6696, 0.5575], ["Ga", 0.3324, 0.1667, 0.5602], ["Ga", 0.5026, 0.5009, 0.5555], ["Ga", 0.6682, 0.8338, 0.5563], ["Ga", 0.5019, 0.0019, 0.5583], ["Ga", 0.6682, 0.3342, 0.5579], ["Ga", 0.8371, 0.6673, 0.5567], ["Ga", 0.833, 0.1657, 0.5605], ["N", 0.1666, 0.6662, 0.5458], ["N", 0.3346, 0.0021, 0.5464], ["N", 0.17, 0.1701, 0.546], ["N", 0.3352, 0.5025, 0.546], ["N", 0.5006, 0.8336, 0.5454], ["N", 0.4989, 0.3321, 0.5457], ["N", 0.6697, 0.6673, 0.5451], ["N", 0.8341, 0.0015, 0.5456], ["N", 0.6689, 0.1681, 0.5459], ["N", 0.8363, 0.5006, 0.5458], ["N", 0.0022, 0.8347, 0.5451], ["N", 0.0006, 0.3325, 0.5474], ["Ga", 0.1661, 0.6661, 0.5069], ["Ga", 0.3339, 0.001, 0.5072], ["Ga", 0.1678, 0.1676, 0.5073], ["Ga", 0.3326, 0.4999, 0.5069], ["Ga", 0.4997, 0.8334, 0.5066], ["Ga", 0.4995, 0.3321, 0.5069], ["Ga", 0.6673, 0.667, 0.5062], ["Ga", 0.8339, 0.0012, 0.5069], ["Ga", 0.6675, 0.1668, 0.5072], ["Ga", 0.834, 0.4997, 0.5069], ["Ga", 0.0005, 0.8339, 0.5065], ["Ga", 0.9998, 0.3328, 0.5079], ["N", 0.0, 0.5, 0.4944], ["N", 0.1667, 0.8333, 0.4944], ["N", 0.0, 0.0, 0.4944], ["N", 0.1667, 0.3333, 0.4944], ["N", 0.3333, 0.6667, 0.4944], ["N", 0.3333, 0.1667, 0.4944], ["N", 0.5, 0.5, 0.4944], ["N", 0.6667, 0.8333, 0.4944], ["N", 0.5, 0.0, 0.4944], ["N", 0.6667, 0.3333, 0.4944], ["N", 0.8333, 0.6667, 0.4944], ["N", 0.8333, 0.1667, 0.4944], ["Ga", 0.0, 0.5, 0.4554], ["Ga", 0.1667, 0.8333, 0.4554], ["Ga", 0.0, 0.0, 0.4554], ["Ga", 0.1667, 0.3333, 0.4554], ["Ga", 0.3333, 0.6667, 0.4554], ["Ga", 0.3333, 0.1667, 0.4554], ["Ga", 0.5, 0.5, 0.4554], ["Ga", 0.6667, 0.8333, 0.4554], ["Ga", 0.5, 0.0, 0.4554], ["Ga", 0.6667, 0.3333, 0.4554], ["Ga", 0.8333, 0.6667, 0.4554], ["Ga", 0.8333, 0.1667, 0.4554], ["N", 0.1667, 0.6667, 0.4427], ["N", 0.3333, 1.0, 0.4427], ["N", 0.1667, 0.1667, 0.4427], ["N", 0.3333, 0.5, 0.4427], ["N", 0.5, 0.8333, 0.4427], ["N", 0.5, 0.3333, 0.4427], ["N", 0.6667, 0.6667, 0.4427], ["N", 0.8333, 1.0, 0.4427], ["N", 0.6667, 0.1667, 0.4427], ["N", 0.8333, 0.5, 0.4427], ["N", 0.0, 0.8333, 0.4427], ["N", 1.0, 0.3333, 0.4427], ["Ga", 0.1667, 0.6667, 0.4037], ["Ga", 0.3333, 1.0, 0.4037], ["Ga", 0.1667, 0.1667, 0.4037], ["Ga", 0.3333, 0.5, 0.4037], ["Ga", 0.5, 0.8333, 0.4037], ["Ga", 0.5, 0.3333, 0.4037], ["Ga", 0.6667, 0.6667, 0.4037], ["Ga", 0.8333, 1.0, 0.4037], ["Ga", 0.6667, 0.1667, 0.4037], ["Ga", 0.8333, 0.5, 0.4037], ["Ga", 0.0, 0.8333, 0.4037], ["Ga", 1.0, 0.3333, 0.4037], ["N", 0.0, 0.5, 0.3909], ["N", 0.1667, 0.8333, 0.3909], ["N", 0.0, 0.0, 0.3909], ["N", 0.1667, 0.3333, 0.3909], ["N", 0.3333, 0.6667, 0.3909], ["N", 0.3333, 0.1667, 0.3909], ["N", 0.5, 0.5, 0.3909], ["N", 0.6667, 0.8333, 0.3909], ["N", 0.5, 0.0, 0.3909], ["N", 0.6667, 0.3333, 0.3909], ["N", 0.8333, 0.6667, 0.3909], ["N", 0.8333, 0.1667, 0.3909], ["Ga", 0.0, 0.5, 0.3519], ["Ga", 0.1667, 0.8333, 0.3519], ["Ga", 0.0, 0.0, 0.3519], ["Ga", 0.1667, 0.3333, 0.3519], ["Ga", 0.3333, 0.6667, 0.3519], ["Ga", 0.3333, 0.1667, 0.3519], ["Ga", 0.5, 0.5, 0.3519], ["Ga", 0.6667, 0.8333, 0.3519], ["Ga", 0.5, 0.0, 0.3519], ["Ga", 0.6667, 0.3333, 0.3519], ["Ga", 0.8333, 0.6667, 0.3519], ["Ga", 0.8333, 0.1667, 0.3519], ["N", 0.1667, 0.6667, 0.3392], ["N", 0.3333, 1.0, 0.3392], ["N", 0.1667, 0.1667, 0.3392], ["N", 0.3333, 0.5, 0.3392], ["N", 0.5, 0.8333, 0.3392], ["N", 0.5, 0.3333, 0.3392], ["N", 0.6667, 0.6667, 0.3392], ["N", 0.8333, 1.0, 0.3392], ["N", 0.6667, 0.1667, 0.3392], ["N", 0.8333, 0.5, 0.3392], ["N", 0.0, 0.8333, 0.3392], ["N", 1.0, 0.3333, 0.3392], ["H", 0.3333, 1.0, 0.3189], ["H", 0.1667, 0.1667, 0.3189], ["H", 0.3333, 0.5, 0.3189], ["H", 0.5, 0.8333, 0.3189], ["H", 0.6667, 0.6667, 0.3189], ["H", 0.6667, 0.1667, 0.3189], ["H", 0.8333, 0.5, 0.3189], ["H", 0.0, 0.8333, 0.3189], ["H", 1.0, 0.3333, 0.3189], ["Ga", 0.0027, 0.5016, 0.0018], ["Ga", 0.1671, 0.8334, 0.998], ["Ga", 0.9998, 0.0014, 0.0012], ["Ga", 0.1664, 0.3345, 0.9991], ["Ga", 0.3363, 0.6682, 0.0025], ["Ga", 0.3326, 0.1657, 0.9996], ["Ga", 0.501, 0.5068, 0.9988], ["Ga", 0.6678, 0.8363, 0.0011], ["Ga", 0.4956, 0.9983, 0.9995], ["Ga", 0.6675, 0.3372, 0.0019], ["Ga", 0.833, 0.6699, 0.9988], ["Ga", 0.831, 0.1696, 0.0009], ["N", 0.1683, 0.6689, 0.0131], ["N", 0.3302, 0.9987, 0.0125], ["N", 0.1667, 0.1682, 0.0129], ["N", 0.3322, 0.4988, 0.013], ["N", 0.5021, 0.8364, 0.0134], ["N", 0.4991, 0.3373, 0.0117], ["N", 0.668, 0.6698, 0.0128], ["N", 0.8333, 0.0032, 0.0129], ["N", 0.6636, 0.1673, 0.0131], ["N", 0.8357, 0.5037, 0.0131], ["N", 0.0013, 0.8344, 0.0118], ["N", 0.9995, 0.3334, 0.0128], ["Ga", 0.167, 0.6678, 0.052], ["Ga", 0.3326, 0.9995, 0.0513], ["Ga", 0.167, 0.1672, 0.0516], ["Ga", 0.3332, 0.4991, 0.0517], ["Ga", 0.5007, 0.8344, 0.0521], ["Ga", 0.4993, 0.3339, 0.0513], ["Ga", 0.667, 0.6667, 0.0516], ["Ga", 0.8334, 0.0003, 0.052], ["Ga", 0.666, 0.1663, 0.0519], ["Ga", 0.8338, 0.501, 0.0519], ["Ga", 0.0005, 0.8331, 0.0512], ["Ga", 0.0004, 0.3332, 0.0518], ["N", 0.0, 0.5, 0.0645], ["N", 0.1667, 0.8333, 0.0645], ["N", 0.0, 0.0, 0.0645], ["N", 0.1667, 0.3333, 0.0645], ["N", 0.3333, 0.6667, 0.0645], ["N", 0.3333, 0.1667, 0.0645], ["N", 0.5, 0.5, 0.0645], ["N", 0.6667, 0.8333, 0.0645], ["N", 0.5, 0.0, 0.0645], ["N", 0.6667, 0.3333, 0.0645], ["N", 0.8333, 0.6667, 0.0645], ["N", 0.8333, 0.1667, 0.0645], ["Ga", 0.0, 0.5, 0.1035], ["Ga", 0.1667, 0.8333, 0.1035], ["Ga", 0.0, 0.0, 0.1035], ["Ga", 0.1667, 0.3333, 0.1035], ["Ga", 0.3333, 0.6667, 0.1035], ["Ga", 0.3333, 0.1667, 0.1035], ["Ga", 0.5, 0.5, 0.1035], ["Ga", 0.6667, 0.8333, 0.1035], ["Ga", 0.5, 0.0, 0.1035], ["Ga", 0.6667, 0.3333, 0.1035], ["Ga", 0.8333, 0.6667, 0.1035], ["Ga", 0.8333, 0.1667, 0.1035], ["N", 0.1667, 0.6667, 0.1162], ["N", 0.3333, 1.0, 0.1162], ["N", 0.1667, 0.1667, 0.1162], ["N", 0.3333, 0.5, 0.1162], ["N", 0.5, 0.8333, 0.1162], ["N", 0.5, 0.3333, 0.1162], ["N", 0.6667, 0.6667, 0.1162], ["N", 0.8333, 1.0, 0.1162], ["N", 0.6667, 0.1667, 0.1162], ["N", 0.8333, 0.5, 0.1162], ["N", 0.0, 0.8333, 0.1162], ["N", 1.0, 0.3333, 0.1162], ["Ga", 0.1667, 0.6667, 0.1552], ["Ga", 0.3333, 1.0, 0.1552], ["Ga", 0.1667, 0.1667, 0.1552], ["Ga", 0.3333, 0.5, 0.1552], ["Ga", 0.5, 0.8333, 0.1552], ["Ga", 0.5, 0.3333, 0.1552], ["Ga", 0.6667, 0.6667, 0.1552], ["Ga", 0.8333, 1.0, 0.1552], ["Ga", 0.6667, 0.1667, 0.1552], ["Ga", 0.8333, 0.5, 0.1552], ["Ga", 0.0, 0.8333, 0.1552], ["Ga", 1.0, 0.3333, 0.1552], ["N", 0.0, 0.5, 0.1679], ["N", 0.1667, 0.8333, 0.1679], ["N", 0.0, 0.0, 0.1679], ["N", 0.1667, 0.3333, 0.1679], ["N", 0.3333, 0.6667, 0.1679], ["N", 0.3333, 0.1667, 0.1679], ["N", 0.5, 0.5, 0.1679], ["N", 0.6667, 0.8333, 0.1679], ["N", 0.5, 0.0, 0.1679], ["N", 0.6667, 0.3333, 0.1679], ["N", 0.8333, 0.6667, 0.1679], ["N", 0.8333, 0.1667, 0.1679], ["Ga", 0.0, 0.5, 0.2069], ["Ga", 0.1667, 0.8333, 0.2069], ["Ga", 0.0, 0.0, 0.2069], ["Ga", 0.1667, 0.3333, 0.2069], ["Ga", 0.3333, 0.6667, 0.2069], ["Ga", 0.3333, 0.1667, 0.2069], ["Ga", 0.5, 0.5, 0.2069], ["Ga", 0.6667, 0.8333, 0.2069], ["Ga", 0.5, 0.0, 0.2069], ["Ga", 0.6667, 0.3333, 0.2069], ["Ga", 0.8333, 0.6667, 0.2069], ["Ga", 0.8333, 0.1667, 0.2069], ["N", 0.1667, 0.6667, 0.2197], ["N", 0.3333, 1.0, 0.2197], ["N", 0.1667, 0.1667, 0.2197], ["N", 0.3333, 0.5, 0.2197], ["N", 0.5, 0.8333, 0.2197], ["N", 0.5, 0.3333, 0.2197], ["N", 0.6667, 0.6667, 0.2197], ["N", 0.8333, 1.0, 0.2197], ["N", 0.6667, 0.1667, 0.2197], ["N", 0.8333, 0.5, 0.2197], ["N", 0.0, 0.8333, 0.2197], ["N", 1.0, 0.3333, 0.2197], ["H", 0.3333, 1.0, 0.24], ["H", 0.1667, 0.1667, 0.24], ["H", 0.3333, 0.5, 0.24], ["H", 0.5, 0.8333, 0.24], ["H", 0.6667, 0.6667, 0.24], ["H", 0.6667, 0.1667, 0.24], ["H", 0.8333, 0.5, 0.24], ["H", 0.0, 0.8333, 0.24], ["H", 1.0, 0.3333, 0.24], ["O", 0.2041, 0.1834, 0.9156], ["O", 0.3994, 0.5326, 0.6419], ["O", 0.346, 0.2142, 0.787], ["Ba", 0.4647, 0.3626, 0.9278], ["O", 0.6518, 0.0403, 0.696], ["Ga", 0.7464, 0.0134, 0.6697], ["O", 0.1548, 0.3205, 0.9626], ["O", 0.6653, 0.3527, 0.5939], ["O", 0.8256, 0.6524, 0.9627], ["O", 0.7433, 0.9931, 0.7488], ["Ba", 0.4191, 0.9949, 0.717], ["O", 0.6081, 0.8482, 0.8126], ["O", 0.9888, 0.0144, 0.9638], ["Ga", 0.3517, 0.6935, 0.8929], ["O", 0.6319, 0.3844, 0.7991], ["Ba", 0.3823, 0.8422, 0.8309], ["O", 0.3805, 0.949, 0.7701], ["O", 0.1992, 0.3497, 0.5961], ["O", 0.3531, 0.1778, 0.5971], ["O", 0.8621, 0.0579, 0.9154], ["O", 0.2158, 0.5258, 0.735], ["O", 0.8451, 0.9251, 0.6792], ["O", 0.5156, 0.5145, 0.5946], ["Ba", 0.4536, 0.2772, 0.844], ["O", 0.6703, 0.8474, 0.9632], ["O", 0.0121, 0.5109, 0.9639], ["O", 0.5072, 0.9854, 0.5943], ["Ga", 0.7961, 0.2766, 0.8429], ["Ba", 0.8212, 0.3594, 0.6332], ["Ga", 0.723, 0.3394, 0.8968], ["Ba", 0.0456, 0.1039, 0.8752], ["Ga", 0.6794, 0.6809, 0.609], ["O", 0.0176, 0.0014, 0.5933], ["Ga", 0.8666, 0.7856, 0.6647], ["O", 0.3762, 0.8662, 0.8835], ["Ba", 0.7796, 0.6861, 0.8875], ["O", 0.6133, 0.9562, 0.643], ["O", 0.5467, 0.4951, 0.7552], ["Ga", 0.3021, 0.4961, 0.8331], ["Ga", 0.8272, 0.0045, 0.9491], ["O", 0.155, 0.8198, 0.5947], ["Ga", 0.5353, 0.505, 0.6595], ["O", 0.6042, 0.1803, 0.9168], ["O", 0.0449, 0.8441, 0.8857], ["Ga", 0.7814, 0.5434, 0.8126], ["Ga", 0.1199, 0.8737, 0.8538], ["Ba", 0.6623, 0.119, 0.788], ["Ba", 0.3184, 0.6025, 0.6859], ["Ba", 0.7549, 0.4678, 0.7419], ["O", 0.7893, 0.8974, 0.8626], ["Ga", 0.1851, 0.6614, 0.9503], ["O", 0.0934, 0.2305, 0.7556], ["O", 0.6495, 0.209, 0.7401], ["O", 0.0164, 0.4817, 0.6715], ["Ba", 0.0997, 0.1718, 0.8048], ["O", 0.3611, 0.6339, 0.8589], ["O", 0.1709, 0.8107, 0.9614], ["Ba", 0.156, 0.6983, 0.7602], ["O", 0.9242, 0.2798, 0.7186], ["O", 0.0214, 0.884, 0.6422], ["O", 0.8588, 0.4822, 0.9169], ["Ba", 0.3301, 0.3435, 0.7253], ["O", 0.2101, 0.7645, 0.7013], ["O", 0.496, 0.0116, 0.9632], ["Ba", 0.0166, 0.3485, 0.9209], ["O", 0.902, 0.913, 0.8073], ["O", 0.9103, 0.6724, 0.6833], ["O", 0.3127, 0.1589, 0.9632], ["Ba", 0.3711, 0.9869, 0.6332], ["Ga", 0.1581, 0.6611, 0.6106], ["Ga", 0.5056, 0.695, 0.9486], ["O", 0.8859, 0.1919, 0.6588], ["O", 0.8092, 0.158, 0.9631], ["Ga", 0.0071, 0.8458, 0.6072], ["O", 0.6886, 0.3422, 0.9644], ["Ga", 0.9943, 0.8208, 0.7988], ["O", 0.5044, 0.7041, 0.9125], ["O", 0.8393, 0.6925, 0.594], ["O", 0.7022, 0.6631, 0.644], ["Ga", 0.7455, 0.1266, 0.7271], ["O", 0.432, 0.5046, 0.8075], ["O", 0.8345, 0.2848, 0.8785], ["O", 0.006, 0.5115, 0.5966], ["O", 0.2278, 0.0546, 0.847], ["O", 0.531, 0.3493, 0.6441], ["O", 0.1026, 0.9269, 0.7708], ["Ga", 0.6476, 0.1651, 0.9513], ["Ga", 0.7446, 0.8251, 0.8294], ["Ga", 0.3414, 0.5116, 0.6087], ["O", 0.6133, 0.1425, 0.8393], ["Ga", 0.0054, 0.4356, 0.8073], ["O", 0.1988, 0.6156, 0.916], ["Ba", 0.9816, 0.999, 0.7326], ["O", 0.1908, 0.7239, 0.6444], ["O", 0.1941, 0.5464, 0.8101], ["Ga", 0.483, 0.4009, 0.7865], ["Ga", 0.6616, 0.9838, 0.6085], ["O", 0.5045, 0.5406, 0.9627], ["O", 0.8769, 0.4618, 0.8282], ["Ga", 0.0592, 0.3688, 0.7472], ["O", 0.9136, 0.25, 0.8195], ["Ba", 0.0885, 0.1664, 0.6364], ["Ba", 0.2781, 0.9658, 0.9194], ["Ga", 0.0027, 0.3194, 0.6849], ["Ga", 0.5079, 0.3367, 0.6084], ["O", 0.2237, 0.323, 0.8472], ["Ba", 0.65, 0.9959, 0.8846], ["O", 0.1647, 0.3173, 0.6823], ["O", 0.9639, 0.4243, 0.7707], ["Ga", 0.0736, 0.6702, 0.677], ["O", 0.7447, 0.6533, 0.8344], ["O", 0.2774, 0.0963, 0.7315], ["O", 0.6598, 0.8224, 0.594], ["O", 0.0993, 0.7815, 0.8229], ["O", 0.8167, 0.1442, 0.5969], ["O", 0.3464, 0.6797, 0.9654], ["Ba", 0.5669, 0.7282, 0.7694], ["O", 0.314, 0.6546, 0.5953], ["Ga", 0.2926, 0.0563, 0.767], ["Ga", 0.1573, 0.1644, 0.9507], ["Ga", 0.8474, 0.5115, 0.9517], ["O", 0.8844, 0.6478, 0.7828], ["O", 0.6136, 0.4044, 0.884], ["O", 0.5157, 0.5285, 0.6934]]}, "structure_after_r2scan": {"lattice_angstrom": [[9.567, 5.524, 0.0], [-9.567, 5.524, 0.0], [0.0, 0.0, 50.203]], "sites_fractional": [["Ga", 0.0008, 0.5002, 0.56], ["Ga", 0.1684, 0.8349, 0.5569], ["Ga", 0.0017, 0.004, 0.5577], ["Ga", 0.1697, 0.3352, 0.5603], ["Ga", 0.3345, 0.6703, 0.5578], ["Ga", 0.3322, 0.1672, 0.5603], ["Ga", 0.5031, 0.5016, 0.5557], ["Ga", 0.6683, 0.8346, 0.5571], ["Ga", 0.5016, 0.0026, 0.5587], ["Ga", 0.668, 0.3345, 0.5581], ["Ga", 0.8374, 0.6682, 0.557], ["Ga", 0.8328, 0.166, 0.5608], ["N", 0.1669, 0.6667, 0.5457], ["N", 0.3348, 0.0028, 0.5464], ["N", 0.17, 0.1711, 0.5462], ["N", 0.3356, 0.5031, 0.5461], ["N", 0.5011, 0.8344, 0.5456], ["N", 0.499, 0.3329, 0.5457], ["N", 0.6699, 0.6686, 0.5453], ["N", 0.8337, 0.0017, 0.5458], ["N", 0.6689, 0.1686, 0.546], ["N", 0.8364, 0.5014, 0.5459], ["N", 0.0023, 0.8355, 0.5451], ["N", 0.001, 0.3329, 0.5476], ["Ga", 0.1661, 0.6661, 0.507], ["Ga", 0.334, 0.0012, 0.5073], ["Ga", 0.1679, 0.1679, 0.5075], ["Ga", 0.3326, 0.4999, 0.507], ["Ga", 0.4999, 0.8336, 0.5069], ["Ga", 0.4995, 0.3322, 0.507], ["Ga", 0.6674, 0.6673, 0.5064], ["Ga", 0.8337, 0.0011, 0.5071], ["Ga", 0.6675, 0.1668, 0.5074], ["Ga", 0.8341, 0.4999, 0.5071], ["Ga", 0.0004, 0.834, 0.5066], ["Ga", 0.9999, 0.3328, 0.5081], ["N", 0.0, 0.5, 0.4944], ["N", 0.1667, 0.8333, 0.4944], ["N", 0.0, 0.0, 0.4944], ["N", 0.1667, 0.3333, 0.4944], ["N", 0.3333, 0.6667, 0.4944], ["N", 0.3333, 0.1667, 0.4944], ["N", 0.5, 0.5, 0.4944], ["N", 0.6667, 0.8333, 0.4944], ["N", 0.5, 0.0, 0.4944], ["N", 0.6667, 0.3333, 0.4944], ["N", 0.8333, 0.6667, 0.4944], ["N", 0.8333, 0.1667, 0.4944], ["Ga", 0.0, 0.5, 0.4554], ["Ga", 0.1667, 0.8333, 0.4554], ["Ga", 0.0, 0.0, 0.4554], ["Ga", 0.1667, 0.3333, 0.4554], ["Ga", 0.3333, 0.6667, 0.4554], ["Ga", 0.3333, 0.1667, 0.4554], ["Ga", 0.5, 0.5, 0.4554], ["Ga", 0.6667, 0.8333, 0.4554], ["Ga", 0.5, 0.0, 0.4554], ["Ga", 0.6667, 0.3333, 0.4554], ["Ga", 0.8333, 0.6667, 0.4554], ["Ga", 0.8333, 0.1667, 0.4554], ["N", 0.1667, 0.6667, 0.4427], ["N", 0.3333, 1.0, 0.4427], ["N", 0.1667, 0.1667, 0.4427], ["N", 0.3333, 0.5, 0.4427], ["N", 0.5, 0.8333, 0.4427], ["N", 0.5, 0.3333, 0.4427], ["N", 0.6667, 0.6667, 0.4427], ["N", 0.8333, 1.0, 0.4427], ["N", 0.6667, 0.1667, 0.4427], ["N", 0.8333, 0.5, 0.4427], ["N", 0.0, 0.8333, 0.4427], ["N", 1.0, 0.3333, 0.4427], ["Ga", 0.1667, 0.6667, 0.4037], ["Ga", 0.3333, 1.0, 0.4037], ["Ga", 0.1667, 0.1667, 0.4037], ["Ga", 0.3333, 0.5, 0.4037], ["Ga", 0.5, 0.8333, 0.4037], ["Ga", 0.5, 0.3333, 0.4037], ["Ga", 0.6667, 0.6667, 0.4037], ["Ga", 0.8333, 1.0, 0.4037], ["Ga", 0.6667, 0.1667, 0.4037], ["Ga", 0.8333, 0.5, 0.4037], ["Ga", 0.0, 0.8333, 0.4037], ["Ga", 1.0, 0.3333, 0.4037], ["N", 0.0, 0.5, 0.3909], ["N", 0.1667, 0.8333, 0.3909], ["N", 0.0, 0.0, 0.3909], ["N", 0.1667, 0.3333, 0.3909], ["N", 0.3333, 0.6667, 0.3909], ["N", 0.3333, 0.1667, 0.3909], ["N", 0.5, 0.5, 0.3909], ["N", 0.6667, 0.8333, 0.3909], ["N", 0.5, 0.0, 0.3909], ["N", 0.6667, 0.3333, 0.3909], ["N", 0.8333, 0.6667, 0.3909], ["N", 0.8333, 0.1667, 0.3909], ["Ga", 0.0, 0.5, 0.3519], ["Ga", 0.1667, 0.8333, 0.3519], ["Ga", 0.0, 0.0, 0.3519], ["Ga", 0.1667, 0.3333, 0.3519], ["Ga", 0.3333, 0.6667, 0.3519], ["Ga", 0.3333, 0.1667, 0.3519], ["Ga", 0.5, 0.5, 0.3519], ["Ga", 0.6667, 0.8333, 0.3519], ["Ga", 0.5, 0.0, 0.3519], ["Ga", 0.6667, 0.3333, 0.3519], ["Ga", 0.8333, 0.6667, 0.3519], ["Ga", 0.8333, 0.1667, 0.3519], ["N", 0.1667, 0.6667, 0.3392], ["N", 0.3333, 1.0, 0.3392], ["N", 0.1667, 0.1667, 0.3392], ["N", 0.3333, 0.5, 0.3392], ["N", 0.5, 0.8333, 0.3392], ["N", 0.5, 0.3333, 0.3392], ["N", 0.6667, 0.6667, 0.3392], ["N", 0.8333, 1.0, 0.3392], ["N", 0.6667, 0.1667, 0.3392], ["N", 0.8333, 0.5, 0.3392], ["N", 0.0, 0.8333, 0.3392], ["N", 1.0, 0.3333, 0.3392], ["H", 0.3333, 1.0, 0.3189], ["H", 0.1667, 0.1667, 0.3189], ["H", 0.3333, 0.5, 0.3189], ["H", 0.5, 0.8333, 0.3189], ["H", 0.6667, 0.6667, 0.3189], ["H", 0.6667, 0.1667, 0.3189], ["H", 0.8333, 0.5, 0.3189], ["H", 0.0, 0.8333, 0.3189], ["H", 1.0, 0.3333, 0.3189], ["Ga", 0.0006, 0.4989, 0.0016], ["Ga", 0.1665, 0.8305, 0.9973], ["Ga", 0.9977, 0.9988, 0.0011], ["Ga", 0.1651, 0.3321, 0.999], ["Ga", 0.3348, 0.6657, 0.0026], ["Ga", 0.33, 0.1625, 0.9992], ["Ga", 0.4994, 0.5015, 0.9998], ["Ga", 0.6657, 0.8331, 0.0012], ["Ga", 0.4947, 0.9967, 0.9997], ["Ga", 0.6664, 0.3341, 0.0019], ["Ga", 0.8317, 0.6669, 0.9989], ["Ga", 0.8296, 0.1667, 0.0006], ["N", 0.1668, 0.6663, 0.0131], ["N", 0.3286, 0.9963, 0.0125], ["N", 0.1649, 0.1657, 0.0129], ["N", 0.3307, 0.4964, 0.0133], ["N", 0.5007, 0.8343, 0.0135], ["N", 0.4975, 0.3325, 0.0121], ["N", 0.6671, 0.6675, 0.0131], ["N", 0.8314, 0.0006, 0.013], ["N", 0.6634, 0.1652, 0.0133], ["N", 0.8342, 0.5011, 0.0133], ["N", 0.0009, 0.8325, 0.0117], ["N", 0.998, 0.331, 0.0127], ["Ga", 0.1667, 0.6676, 0.0517], ["Ga", 0.3322, 0.9992, 0.0511], ["Ga", 0.1669, 0.1669, 0.0514], ["Ga", 0.3328, 0.4988, 0.0518], ["Ga", 0.5005, 0.8343, 0.052], ["Ga", 0.499, 0.3331, 0.0513], ["Ga", 0.667, 0.6666, 0.0516], ["Ga", 0.8332, 0.0002, 0.0519], ["Ga", 0.666, 0.1661, 0.0518], ["Ga", 0.8336, 0.5007, 0.0518], ["Ga", 0.0007, 0.8329, 0.0509], ["Ga", 0.0002, 0.3329, 0.0516], ["N", 0.0, 0.5, 0.0645], ["N", 0.1667, 0.8333, 0.0645], ["N", 0.0, 0.0, 0.0645], ["N", 0.1667, 0.3333, 0.0645], ["N", 0.3333, 0.6667, 0.0645], ["N", 0.3333, 0.1667, 0.0645], ["N", 0.5, 0.5, 0.0645], ["N", 0.6667, 0.8333, 0.0645], ["N", 0.5, 0.0, 0.0645], ["N", 0.6667, 0.3333, 0.0645], ["N", 0.8333, 0.6667, 0.0645], ["N", 0.8333, 0.1667, 0.0645], ["Ga", 0.0, 0.5, 0.1035], ["Ga", 0.1667, 0.8333, 0.1035], ["Ga", 0.0, 0.0, 0.1035], ["Ga", 0.1667, 0.3333, 0.1035], ["Ga", 0.3333, 0.6667, 0.1035], ["Ga", 0.3333, 0.1667, 0.1035], ["Ga", 0.5, 0.5, 0.1035], ["Ga", 0.6667, 0.8333, 0.1035], ["Ga", 0.5, 0.0, 0.1035], ["Ga", 0.6667, 0.3333, 0.1035], ["Ga", 0.8333, 0.6667, 0.1035], ["Ga", 0.8333, 0.1667, 0.1035], ["N", 0.1667, 0.6667, 0.1162], ["N", 0.3333, 1.0, 0.1162], ["N", 0.1667, 0.1667, 0.1162], ["N", 0.3333, 0.5, 0.1162], ["N", 0.5, 0.8333, 0.1162], ["N", 0.5, 0.3333, 0.1162], ["N", 0.6667, 0.6667, 0.1162], ["N", 0.8333, 1.0, 0.1162], ["N", 0.6667, 0.1667, 0.1162], ["N", 0.8333, 0.5, 0.1162], ["N", 0.0, 0.8333, 0.1162], ["N", 1.0, 0.3333, 0.1162], ["Ga", 0.1667, 0.6667, 0.1552], ["Ga", 0.3333, 1.0, 0.1552], ["Ga", 0.1667, 0.1667, 0.1552], ["Ga", 0.3333, 0.5, 0.1552], ["Ga", 0.5, 0.8333, 0.1552], ["Ga", 0.5, 0.3333, 0.1552], ["Ga", 0.6667, 0.6667, 0.1552], ["Ga", 0.8333, 1.0, 0.1552], ["Ga", 0.6667, 0.1667, 0.1552], ["Ga", 0.8333, 0.5, 0.1552], ["Ga", 0.0, 0.8333, 0.1552], ["Ga", 1.0, 0.3333, 0.1552], ["N", 0.0, 0.5, 0.1679], ["N", 0.1667, 0.8333, 0.1679], ["N", 0.0, 0.0, 0.1679], ["N", 0.1667, 0.3333, 0.1679], ["N", 0.3333, 0.6667, 0.1679], ["N", 0.3333, 0.1667, 0.1679], ["N", 0.5, 0.5, 0.1679], ["N", 0.6667, 0.8333, 0.1679], ["N", 0.5, 0.0, 0.1679], ["N", 0.6667, 0.3333, 0.1679], ["N", 0.8333, 0.6667, 0.1679], ["N", 0.8333, 0.1667, 0.1679], ["Ga", 0.0, 0.5, 0.2069], ["Ga", 0.1667, 0.8333, 0.2069], ["Ga", 0.0, 0.0, 0.2069], ["Ga", 0.1667, 0.3333, 0.2069], ["Ga", 0.3333, 0.6667, 0.2069], ["Ga", 0.3333, 0.1667, 0.2069], ["Ga", 0.5, 0.5, 0.2069], ["Ga", 0.6667, 0.8333, 0.2069], ["Ga", 0.5, 0.0, 0.2069], ["Ga", 0.6667, 0.3333, 0.2069], ["Ga", 0.8333, 0.6667, 0.2069], ["Ga", 0.8333, 0.1667, 0.2069], ["N", 0.1667, 0.6667, 0.2197], ["N", 0.3333, 1.0, 0.2197], ["N", 0.1667, 0.1667, 0.2197], ["N", 0.3333, 0.5, 0.2197], ["N", 0.5, 0.8333, 0.2197], ["N", 0.5, 0.3333, 0.2197], ["N", 0.6667, 0.6667, 0.2197], ["N", 0.8333, 1.0, 0.2197], ["N", 0.6667, 0.1667, 0.2197], ["N", 0.8333, 0.5, 0.2197], ["N", 0.0, 0.8333, 0.2197], ["N", 1.0, 0.3333, 0.2197], ["H", 0.3333, 1.0, 0.24], ["H", 0.1667, 0.1667, 0.24], ["H", 0.3333, 0.5, 0.24], ["H", 0.5, 0.8333, 0.24], ["H", 0.6667, 0.6667, 0.24], ["H", 0.6667, 0.1667, 0.24], ["H", 0.8333, 0.5, 0.24], ["H", 0.0, 0.8333, 0.24], ["H", 1.0, 0.3333, 0.24], ["O", 0.1891, 0.1736, 0.9152], ["O", 0.4143, 0.5476, 0.6416], ["O", 0.3322, 0.1757, 0.7905], ["Ba", 0.4493, 0.3587, 0.926], ["O", 0.6683, 0.0455, 0.6984], ["Ga", 0.7511, 0.0208, 0.67], ["O", 0.151, 0.3153, 0.9626], ["O", 0.6627, 0.352, 0.594], ["O", 0.8263, 0.6495, 0.9629], ["O", 0.7853, 0.0233, 0.7509], ["Ba", 0.4313, 0.9942, 0.7175], ["O", 0.5922, 0.8223, 0.8096], ["O", 0.9818, 0.0099, 0.964], ["Ga", 0.3489, 0.6625, 0.8946], ["O", 0.6258, 0.3689, 0.7982], ["Ba", 0.3569, 0.801, 0.8339], ["O", 0.3603, 0.9188, 0.7678], ["O", 0.2011, 0.3536, 0.5967], ["O", 0.3512, 0.179, 0.5972], ["O", 0.8476, 0.044, 0.9149], ["O", 0.2379, 0.5369, 0.7363], ["O", 0.8521, 0.9331, 0.6776], ["O", 0.5172, 0.5157, 0.5946], ["Ba", 0.4384, 0.2442, 0.8446], ["O", 0.6649, 0.8374, 0.9635], ["O", 0.0075, 0.5059, 0.964], ["O", 0.5049, 0.9867, 0.5947], ["Ga", 0.7921, 0.2728, 0.8414], ["Ba", 0.8192, 0.3572, 0.6328], ["Ga", 0.7173, 0.3337, 0.8958], ["Ba", 0.0197, 0.0683, 0.8753], ["Ga", 0.6801, 0.6817, 0.6093], ["O", 0.0154, 0.0019, 0.5934], ["Ga", 0.8745, 0.7921, 0.6646], ["O", 0.3727, 0.8333, 0.8857], ["Ba", 0.7421, 0.6676, 0.8871], ["O", 0.6144, 0.9664, 0.6439], ["O", 0.5124, 0.4584, 0.7559], ["Ga", 0.2804, 0.456, 0.8354], ["Ga", 0.819, 0.9947, 0.9487], ["O", 0.1552, 0.8208, 0.5944], ["Ga", 0.5426, 0.51, 0.6596], ["O", 0.6022, 0.1747, 0.9165], ["O", 0.0056, 0.8169, 0.885], ["Ga", 0.7679, 0.5306, 0.8128], ["Ga", 0.1067, 0.8488, 0.8561], ["Ba", 0.6461, 0.0746, 0.7895], ["Ba", 0.3303, 0.6098, 0.6865], ["Ba", 0.7366, 0.4497, 0.7463], ["O", 0.7529, 0.875, 0.8621], ["Ga", 0.1826, 0.6521, 0.9501], ["O", 0.1083, 0.2368, 0.7514], ["O", 0.6467, 0.1967, 0.7424], ["O", 0.0097, 0.4877, 0.67], ["Ba", 0.0798, 0.1623, 0.8007], ["O", 0.3481, 0.5899, 0.8615], ["O", 0.1727, 0.8047, 0.9609], ["Ba", 0.1295, 0.6999, 0.7519], ["O", 0.9333, 0.3042, 0.7181], ["O", 0.0294, 0.8876, 0.6419], ["O", 0.8513, 0.4726, 0.9167], ["Ba", 0.3275, 0.324, 0.7208], ["O", 0.2166, 0.7631, 0.7003], ["O", 0.4945, 0.009, 0.9637], ["Ba", 0.0036, 0.3336, 0.9205], ["O", 0.9135, 0.9094, 0.8149], ["O", 0.9263, 0.6941, 0.6857], ["O", 0.3067, 0.1545, 0.963], ["Ba", 0.3662, 0.9896, 0.6338], ["Ga", 0.1592, 0.6629, 0.6105], ["Ga", 0.5021, 0.6792, 0.9496], ["O", 0.8887, 0.198, 0.6586], ["O", 0.8037, 0.1497, 0.963], ["Ga", 0.0086, 0.8476, 0.6071], ["O", 0.6881, 0.3375, 0.9648], ["Ga", 0.9876, 0.8102, 0.8001], ["O", 0.497, 0.6629, 0.9137], ["O", 0.84, 0.6943, 0.5941], ["O", 0.7113, 0.6641, 0.6441], ["Ga", 0.7648, 0.1414, 0.7289], ["O", 0.4043, 0.4595, 0.8088], ["O", 0.8303, 0.2822, 0.8772], ["O", 0.0065, 0.5126, 0.5967], ["O", 0.2589, 0.015, 0.8614], ["O", 0.5277, 0.3486, 0.6443], ["O", 0.0862, 0.9146, 0.7709], ["Ga", 0.6435, 0.161, 0.9509], ["Ga", 0.728, 0.8072, 0.8284], ["Ga", 0.3449, 0.5154, 0.6091], ["O", 0.6111, 0.1328, 0.839], ["Ga", 0.0025, 0.434, 0.8062], ["O", 0.1947, 0.5919, 0.9172], ["Ba", 0.9736, 0.9876, 0.7315], ["O", 0.1942, 0.7293, 0.6439], ["O", 0.191, 0.5288, 0.8128], ["Ga", 0.4633, 0.3633, 0.7873], ["Ga", 0.6584, 0.9848, 0.6091], ["O", 0.5024, 0.5269, 0.9639], ["O", 0.8756, 0.4603, 0.8278], ["Ga", 0.0744, 0.3782, 0.746], ["O", 0.9035, 0.245, 0.8167], ["Ba", 0.0849, 0.1673, 0.6364], ["Ba", 0.271, 0.9569, 0.9158], ["Ga", 0.0052, 0.3309, 0.684], ["Ga", 0.5062, 0.3372, 0.6085], ["O", 0.1951, 0.2765, 0.8461], ["Ba", 0.6391, 0.9952, 0.8835], ["O", 0.1692, 0.3332, 0.6802], ["O", 0.9813, 0.4363, 0.7693], ["Ga", 0.0779, 0.6762, 0.6761], ["O", 0.7209, 0.6336, 0.8337], ["O", 0.2731, 0.0789, 0.7313], ["O", 0.6599, 0.824, 0.5948], ["O", 0.1006, 0.779, 0.8235], ["O", 0.8147, 0.1442, 0.5972], ["O", 0.345, 0.6718, 0.9657], ["Ba", 0.4636, 0.6494, 0.7728], ["O", 0.3151, 0.6562, 0.5954], ["Ga", 0.2791, 0.0326, 0.7668], ["Ga", 0.1507, 0.1577, 0.9503], ["Ga", 0.8433, 0.5071, 0.9511], ["O", 0.8744, 0.6401, 0.7837], ["O", 0.5993, 0.3886, 0.8835], ["O", 0.5249, 0.5322, 0.6936]]}, "definitions": "The barrier for holes is the channel's valence edge less the insulator's, and that for electrons is the insulator's conduction edge less the channel's. By our own rule, the glass's valence edge passes over one filled level for every 20 anions, which in oxides usually puts it 0.2 to 0.7 eV under the highest, and with nitrogen can put it further. Its conduction edge passes over up to as many empty levels that are spread over fewer than ten atoms.", "run_times": ["r²SCAN and HSE06 on the channel's crystal (4 atoms): 11 s on 16 vCPUs (Intel Xeon).", "melt, quench and vibrations of the glass with PET-MAD, 6 runs (108 atoms): 1,372 to 1,955 s each on 4 vCPUs (AMD EPYC).", "r²SCAN relaxation of the glass in the DFT code, 6 runs (108 atoms): 368 to 705 s each on 16 vCPUs (Intel Xeon).", "levels of the glass in the DFT code, once with HSE06 and twice with dielectric-dependent PBE0, 6 runs (108 atoms): 578 to 1,204 s each on 16 vCPUs (Intel Xeon).", "melt and quench of the insulator on the channel with PET-MAD, 10 runs (292 atoms): 1,110 to 1,797 s each on 16 vCPUs (AMD EPYC, Intel Xeon).", "r²SCAN relaxation of the stack in the DFT code, 10 runs (382 atoms): 435 to 1,446 s each on 16 vCPUs (Intel Xeon)."]}